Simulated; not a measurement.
{"reaction": "Te(SMe)2 → Te(SMe) + SMe", "what": "Loss of SMe from bis(methanethiolato)tellurium as a radical, in the gas", "ligands": {"SMe": "methanethiolato"}, "about": "Each species is calculated as one uncharged molecule in vacuum, in its lowest form found, whatever its form in a real solid, liquid or vapour. Molecules are chosen to fill series, and some have never been made.", "series": ["Loss of SMe from M(SMe)2 as a radical, in the gas", "Loss of X from TeX2 as a radical, in the gas", "Loss of SMe from Te(SMe)Z as a radical, in the gas"], "method": {"program": "The DFT code, in Gaussian basis sets, with all electrons and scalar relativity (X2C).", "structures": "Shapes, conformers and spins were searched with the learned potential OrbMol-v2. The lowest few of each spin were then relaxed in PBE0-D3(BJ), which also gave the harmonic vibrations. That used x2c-TZVPPall on C and H, and the energies' basis on other atoms.", "energies": "Single points on those structures, each with a search for lower electronic states, in x2c-TZVPPall (quadruple zeta from K on) with added diffuse functions, and with no counterpoise correction. Open shells are unrestricted, and so is a singlet where that lowers it. Each species has the spin that is lowest in ωB97M-V, which is the main method. ωB97M(2) is a double hybrid.", "CCSD(T)": "On restricted Hartree–Fock orbitals, in x2c-TZVPPall, plus MP2's change on going to x2c-QZVPPall with added diffuse functions. Hf to Hg instead have cc-pwCVTZ-PP and cc-pwCVQZ-PP, with core potentials. The valence is correlated, with any shells just under it, and the rest is frozen. It isn't extrapolated to a complete basis.", "thermal_terms": "An ideal gas at 1 bar, of rigid rotors with PBE0-D3(BJ)'s unscaled harmonic vibrations. The entropy of modes under about 100 cm⁻¹ is damped by Grimme's formula. Only one conformer counts, so entropies and free energies of floppy molecules are rough. All the methods share these terms, and the spin–orbit shift.", "charges_and_bond_orders": "Intrinsic charges and spin populations come from the DFT code's own form of intrinsic atomic orbitals, and bond orders are Wiberg–Mayer indices in similar orbitals.", "spin_orbit_coupling": "Its shift is that of self-consistent two-component PBE0, in a triple-zeta basis with spin–orbit core potentials on heavy atoms. A light degenerate radical has its first-order lowering instead, and a free F, Cl or Br atom has its hydride's shift plus that lowering (an atom's from the DFT code's built-in PBE atom)."}, "check_against_measurements": "This reaction counts as unchecked, as the check had too few cases like it. On 36 measured main-group bond enthalpies (nearly all to H, halogens or alkyls, and none of them to Ga or In), ωB97M-V is off by a mean of 10 kJ/mol (3.1%), and passes the marks that were set beforehand.", "check_of_the_search": "Of 139 random reactions that were searched again, with 2.5 times the effort and other random starts, 0 of 263 species and 2 of 32 saddles came out over 4 kJ/mol lower. The largest fall in a barrier was 41 kJ/mol (13%). The reaction enthalpies moved by a mean of 0.1 kJ/mol (0.04%). That leaves out 1 whose repeat hadn't ended.", "products_less_reactants": {"enthalpy_at_298_K_kJ_per_mol": {"ωB97M-V": 204.1, "PBE0-D3(BJ)": 207.8, "r²SCAN-D4": 199.4, "ωB97M(2)": 210.4, "CCSD(T)": 206.6}, "agreement": "The 5 values agree on its sign. They span 11 kJ/mol, or 5% of ωB97M-V's.", "its_parts_kJ_per_mol": {"ωB97M-V electronic energy": 221.1, "spin–orbit shift": -8.0, "PBE0-D3(BJ) zero-point energy": -10.1, "heating to 298 K": 0.9}, "PBE0-D3(BJ)_entropy_at_298_K_J_per_mol_K": 167, "ωB97M-V_Gibbs_energy_at_1_bar_kJ_per_mol": {"298 K": 154, "500 K": 119, "700 K": 84}, "D3(BJ)_dispersion's_part_of_PBE0's_value_kJ_per_mol": 11.9}, "the_broken_bond_in_PBE0-D3(BJ)": {"ligand": "SMe", "distances_Å": {"Te–S": 2.368}, "bond_order": 0.98, "relaxed_force_constant_N_per_m": 195, "ligand's_intrinsic_charge_e": -0.14, "ligand's_Bader_charge_e": -0.26, "electronic_energy_to_part_the_unrelaxed_fragments_kJ_per_mol": 227, "their_relaxation_afterwards_kJ_per_mol": {"the rest": -2, "the ligand": -1}}, "ceilings_on_the_rate": {"method": "A rough ceiling, as no path was searched: the equilibrium constant, times the rate at which the two products would rejoin if every collision of hard spheres 5 Å across did so, and at most kT/h. A barrier to rejoining, a change of spin or the need to line up makes the real rate lower, perhaps by powers of ten. It's the forward rate alone, in the high-pressure limit, so a small molecule at a reactor's pressure can be far slower, and a surface far faster. The rates aren't checked against measurements, and an error of 10 kJ/mol changes one 8-fold at 300 °C. The methods share their entropies, whose error can be tenfold too, and isn't in the spread.", "200 °C": {"log10_of_the_rate_per_s": {"ωB97M-V": -3.9, "PBE0-D3(BJ)": -4.3, "r²SCAN-D4": -3.4, "ωB97M(2)": -4.6, "CCSD(T)": -4.1}, "spread_across_methods_in_powers_of_ten": 1.2, "in_ωB97M-V": {"set_by": "the products' parting", "ΔH_kJ_per_mol": 203, "log10_of_the_prefactor_of_exp(−ΔH/RT)_per_s": 18.5}}, "300 °C": {"log10_of_the_rate_per_s": {"ωB97M-V": 0.1, "PBE0-D3(BJ)": -0.3, "r²SCAN-D4": 0.5, "ωB97M(2)": -0.5, "CCSD(T)": -0.2}, "spread_across_methods_in_powers_of_ten": 1.0, "in_ωB97M-V": {"set_by": "the products' parting", "ΔH_kJ_per_mol": 202, "log10_of_the_prefactor_of_exp(−ΔH/RT)_per_s": 18.4}}, "400 °C": {"log10_of_the_rate_per_s": {"ωB97M-V": 2.8, "PBE0-D3(BJ)": 2.5, "r²SCAN-D4": 3.2, "ωB97M(2)": 2.3, "CCSD(T)": 2.6}, "spread_across_methods_in_powers_of_ten": 0.9, "in_ωB97M-V": {"set_by": "the products' parting", "ΔH_kJ_per_mol": 200, "log10_of_the_prefactor_of_exp(−ΔH/RT)_per_s": 18.4}}}, "species": [{"species": "Te(SMe)2", "name": "bis(methanethiolato)tellurium", "formula": "C2H6S2Te", "spin": "singlet", "starts_relaxed": {"by the learned potential": 32, "by DFT, until clearly higher": 2}, "in_PBE0-D3(BJ)": {"bonds_to_the_centre": [{"ligand": "SMe", "count": 2, "distances_Å": {"Te–S": 2.368}, "bond_order": 0.98, "relaxed_force_constant_N_per_m": 195, "ligand's_intrinsic_charge_e": -0.14}], "angles_degrees": {"S–Te–S": [102]}, "centre's_charge_e": {"intrinsic": 0.28, "Bader": 0.52}, "dipole_moment_D": 0.49, "highest_filled_level_eV": -6.42, "orbital_gap_eV": 5.07, "zero_point_energy_kJ_per_mol": 205.0, "entropy_at_298_K_J_per_mol_K": 393, "strongest_harmonic_infrared_bands_[cm⁻¹,km/mol]": [[350, 25], [966, 25], [1454, 21], [1470, 17], [3058, 36]], "atoms_Å": "Te 0.000 0.000 0.000; C 3.110 -1.065 0.001; S 1.669 -1.295 1.071; H 3.915 -1.658 0.438; H 2.907 -1.417 -1.008; H 3.405 -0.018 -0.014; C -0.044 2.298 2.353; S 0.597 2.192 0.665; H -1.121 2.144 2.372; H 0.454 1.573 2.994; H 0.184 3.305 2.706"}}, {"species": "Te(SMe)", "name": "(methanethiolato)tellurium", "formula": "CH3STe", "spin": "doublet", "⟨S²⟩_in_ωB97M-V": 0.755, "starts_relaxed": {"by the learned potential": 24, "by DFT, until clearly higher": 3}, "in_PBE0-D3(BJ)": {"bonds_to_the_centre": [{"ligand": "SMe", "count": 1, "distances_Å": {"Te–S": 2.316}, "bond_order": 1.32, "relaxed_force_constant_N_per_m": 248, "ligand's_intrinsic_charge_e": 0.0}], "centre's_charge_e": {"intrinsic": 0.0, "Bader": 0.19}, "centre's_intrinsic_spin_population": 0.77, "dipole_moment_D": 1.8, "highest_filled_level_eV": -6.22, "orbital_gap_eV": 2.64, "zero_point_energy_kJ_per_mol": 101.6, "entropy_at_298_K_J_per_mol_K": 315, "strongest_harmonic_infrared_bands_[cm⁻¹,km/mol]": [[402, 5], [1336, 8], [1451, 13], [1462, 6], [3060, 12]], "atoms_Å": "Te 0.000 0.000 0.000; C 3.188 -0.837 0.050; S 2.055 0.149 1.058; H 2.858 -1.873 0.016; H 3.249 -0.430 -0.957; H 4.165 -0.778 0.532"}}, {"species": "SMe", "name": "methanethiyl radical", "formula": "CH3S", "smiles": "C[S]", "spin": "doublet", "⟨S²⟩_in_ωB97M-V": 0.753}], "run_times": ["search over shapes, conformers and spins, with the learned potential OrbMol-v2, 3 runs (5 to 11 atoms): 11 to 59 s each on 4 vCPUs (AMD EPYC, Intel Xeon).", "PBE0-D3(BJ) relaxations and vibrations, in the DFT code, 3 runs (5 to 11 atoms): 32 to 243 s each on 4 vCPUs (AMD EPYC, Intel Xeon).", "single points in four functionals, with PBE0's charges and bond orders, in the DFT code, 3 runs (5 to 11 atoms): 24 to 109 s each on 4 vCPUs (AMD EPYC).", "PBE0 single points without and with spin–orbit coupling, in the DFT code, 3 runs (5 to 11 atoms): 11 to 33 s each on 4 vCPUs (AMD EPYC).", "CCSD(T) in a triple-zeta basis, and MP2 in a quadruple-zeta one, in the DFT code (11 atoms): 56 s on 16 vCPUs (AMD EPYC).", "CCSD(T) in a triple-zeta basis, and MP2 in a quadruple-zeta one, in the DFT code (6 atoms): 75 s on 8 vCPUs (AMD EPYC).", "CCSD(T) in a triple-zeta basis, and MP2 in a quadruple-zeta one, in the DFT code (5 atoms): 15 s on 4 vCPUs (AMD EPYC).", "PBE0-D3(BJ) single points of the two unrelaxed fragments, in the DFT code (6 atoms): 17 s on 4 vCPUs (Intel Xeon)."]}